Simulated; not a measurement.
{"formula": "HgCd2Te3", "space_group": "Cmc2_1", "property": "point defect", "of": {"defect": "interstitial H"}, "method": {"name": "DD-RSH-CAM supercell at one k-point, with the atoms held where r²SCAN+rVV10 left them after a search in PBEsol, and corrected for its size", "program": "VASP 6.6.1, with our DFT code for the band gap and the permittivities, and pydefect 0.10.1 for the correction", "known_error": "Hydrogen's levels were 0.13 eV from measured ones on average in eight semiconductors."}, "notes": ["Charges from +1 to −1 were calculated, in a supercell of 48 atoms whose images lie 11.0 Å apart. There, at one mean-value k-point, away from Γ, VASP relaxed twelve defect structures with PBEsol, and then, with r²SCAN+rVV10, the best at each charge that the defect held. A relaxation stops, often at its first step in the second functional, once it is predicted to gain under 4 meV more in the first or 8 meV in the second, and that gain is counted. One that runs out of steps may have up to 50 meV left. The size correction (after Kumagai and Oba) uses a static permittivity of 12.5 to 13.5 by axis.", "Only its likeliest places were calculated, so a lower one may have been missed. Only the nearest neighbours are listed, so longer bonds may be left out.", "The remaining notes are on the crystal's structure and ground state.", "The ground state's two gaps alone don't show whether spin–orbit coupling has inverted the bands.", "Without spin–orbit coupling, a narrow gap in r²SCAN+rVV10 of a compound of Sb, Te, Hg or Tl can be too wide as well as too narrow.", "With spin–orbit coupling a gap in r²SCAN+rVV10 is usually too narrow, unless the bands are inverted, so it needn't be nearer the real one than the gap without."], "caution": "Some of these results are doubtful; see the notes after them.", "structure": {"cell": {"a": 13.802, "b": 7.971, "c": 7.563}, "sites": [["Hg", "4a", 0, 0.1668, 0], ["Cd", "8b", 0.1669, 0.3333, 0.4988], ["Te", "4a", 0, 0.167, 0.374], ["Te", "8b", 0.1669, 0.3338, 0.8723]], "relaxed_in": "r²SCAN+rVV10", "starting_structure": "a calculated one from the Open Quantum Materials Database"}, "values": {"host_band_gap_eV": 1.4, "stable_charges": [1, -1], "transition_levels": [{"charges": "+1/-1", "above_valence_band_eV": 1.29, "below_conduction_band_eV": 0.11}]}, "ground_state": {"method": "r²SCAN+rVV10", "program": "our DFT code", "energy_above_hull_meV_per_atom": 8, "magnetic_order": "none"}, "notes_on_the_results": {"notes": ["VASP then ran DD-RSH-CAM on three of the defect's structures and on the perfect cell, with the atoms held. Those are the states that were stable in r²SCAN or might become so, and the hybrid hasn't tested any other charge. The valence-band top is the perfect cell's highest level, moved by r²SCAN's step from its k-point to the true top, and the gap of 1.4 eV is DD-RSH-CAM's by our DFT code. These values leave out spin–orbit coupling, which narrows the ground state's gap by 0.25 eV. DD-RSH-CAM's share of exact exchange falls from 100% at short range to 12% at long range, which is the inverse of the crystal's electronic permittivity, and is half way between at 0.4 Å.", "As the Fermi level rises through the gap, the defect's charge goes from +1 to −1. (+1/−1) lies 1.29 eV above the valence-band top and 0.11 eV below the conduction-band bottom. It takes more than one electron at once (negative U), and there the charge 0 lies 0.10 eV higher by a hydrogen-like estimate.", "Counting from the valence-band top, the study from r²SCAN+rVV10's energies, in HSE06's gap of 1.1 eV, has (+1/−1) at 0.99 eV. That puts (+1/−1) 0.07 eV below HSE06's conduction-band bottom.", "At a charge of +1, it has 1 Te at 1.68 Å. At a charge of −1, it has 2 Cd at 1.89 to 1.99 Å, and one Cd atom has moved 1.0 Å towards it.", "The level (+1/−1) lies so near the conduction-band bottom that the charge −1 may not be stable.", "Another form of this crystal is 4 meV per atom lower, so this one may be unstable to a distortion that this supercell can't hold."]}, "run_times": {"this_property": ["Our DFT code, r²SCAN DFPT permittivity and Born charges with their ground state (12 atoms, 90 k-points, further k-points of its own for the field's response): 2.2 min on 16 vCPUs (AMD EPYC).", "Our DFT code, RPA@r²SCAN dielectric matrix at one q-point with its ground state (12 atoms, 1 k-point, 1,736 empty bands, 150 eV screening cutoff): 35 s on 16 vCPUs (AMD EPYC).", "Our DFT code, DD-RSH-CAM single point (12 atoms, 36 k-points): 5.6 min on 16 vCPUs (Intel Xeon).", "Our DFT code, r²SCAN single point, 2 runs (12 atoms): 16 s (3×3×3 k-mesh) and 32 s (90 k-points) on 4 vCPUs (AMD EPYC).", "Our DFT code, r²SCAN single point with band energies (12 atoms, 60 k-points, bands at 70 k-points): 29 s on 16 vCPUs (AMD EPYC).", "Our DFT code, r²SCAN single point with band energies (12 atoms, 60 k-points, bands at 4 k-points): 26 s on 4 vCPUs (AMD EPYC).", "Our DFT code, HSE06 single point (12 atoms, 36 k-points): 2.9 min on 16 vCPUs (AMD EPYC).", "Our DFT code, r²SCAN single point with band energies (12 atoms, 60 k-points, bands at 4 k-points): 28 s on 4 vCPUs (AMD EPYC).", "Our DFT code, r²SCAN DFPT Γ-point phonons, permittivity and Born charges with their ground state (12 atoms, 90 k-points, further k-points of its own for the field's response): 3.2 min on 16 vCPUs (AMD EPYC).", "pydefect, finite-size charge corrections, 18 runs: 2 to 3 s each on 4 vCPUs, summing to 40 s.", "Its runs, timed or not, include those on the perfect crystal, and the semilocal search for the defect's structures."]}}